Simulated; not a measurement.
{"formula": "SiO2", "space_group": "Cmcm", "property": "electric field gradients and quadrupole couplings", "method": {"name": "r²SCAN", "program": "dft", "known_error": "In our tests on 74 crystals, 83 quadrupole couplings of various elements lay typically 10% from the measured ones, and within 25% four times in five, though small ones can be far off."}, "notes": ["The gradients are for atoms at rest. Vzz is the tensor's principal value of largest size. A coupling is the size of eQVzz/h, for the isotope's tabulated quadrupole moment Q (Stone, IAEA, INDC(NDS)-0833, 2021). A site's number counts its element's sites in the structure's order.", "The remaining notes are on the crystal's structure and ground state.", "The gap in r²SCAN is typically 20 to 30% too narrow, by our tests."], "caution": "Some of these results are doubtful; see the notes after them.", "values": {"sites": {"Si1": {"Vzz_1e21_V_per_m2": 0.95, "asymmetry": 0.39}, "Si2": {"Vzz_1e21_V_per_m2": 1.29, "asymmetry": 0.73}, "Si3": {"Vzz_1e21_V_per_m2": 0.27, "asymmetry": 0.97}, "Si4": {"Vzz_1e21_V_per_m2": 1.1, "asymmetry": 0.37}, "O1": {"Vzz_1e21_V_per_m2": 10.9, "asymmetry": 0.16, "Vzz_axis": "towards a neighbouring Si", "isotope": "17O", "quadrupole_coupling_size_MHz": 6.76, "highest_NQR_line_MHz": 2.02}, "O2": {"Vzz_1e21_V_per_m2": 9.47, "asymmetry": 0.04, "Vzz_axis": "along a", "isotope": "17O", "quadrupole_coupling_size_MHz": 5.86, "highest_NQR_line_MHz": 1.76}, "O3": {"Vzz_1e21_V_per_m2": 9.38, "asymmetry": 0.11, "Vzz_axis": "towards a neighbouring Si", "isotope": "17O", "quadrupole_coupling_size_MHz": 5.81, "highest_NQR_line_MHz": 1.74}, "O4": {"Vzz_1e21_V_per_m2": 10.7, "asymmetry": 0.16, "Vzz_axis": "towards a neighbouring Si", "isotope": "17O", "quadrupole_coupling_size_MHz": 6.6, "highest_NQR_line_MHz": 1.97}, "O5": {"Vzz_1e21_V_per_m2": 9.21, "asymmetry": 0.13, "Vzz_axis": "along a", "isotope": "17O", "quadrupole_coupling_size_MHz": 5.7, "highest_NQR_line_MHz": 1.7}, "O6": {"Vzz_1e21_V_per_m2": 10.3, "asymmetry": 0.08, "Vzz_axis": "towards a neighbouring Si", "isotope": "17O", "quadrupole_coupling_size_MHz": 6.4, "highest_NQR_line_MHz": 1.92}, "O7": {"Vzz_1e21_V_per_m2": 9.56, "asymmetry": 0.12, "Vzz_axis": "towards a neighbouring Si", "isotope": "17O", "quadrupole_coupling_size_MHz": 5.92, "highest_NQR_line_MHz": 1.77}, "O8": {"Vzz_1e21_V_per_m2": 9.22, "asymmetry": 0.12, "Vzz_axis": "towards a neighbouring Si", "isotope": "17O", "quadrupole_coupling_size_MHz": 5.71, "highest_NQR_line_MHz": 1.71}}}, "structure": {"cell": {"a": 7.507, "b": 18.889, "c": 14.011}, "sites": [["Si", "4c", 0, 0.1402, 0.25], ["Si", "8f", 0, 0.0796, 0.0401], ["Si", "8g", 0.2062, 0.7632, 0.25], ["Si", "16h", 0.2057, 0.3238, 0.05], ["O", "4a", 0, 0, 0], ["O", "4c", 0, 0.7385, 0.25], ["O", "8d", 0.25, 0.25, 0], ["O", "8f", 0, 0.0896, 0.1558], ["O", "8f", 0, 0.3445, 0.0365], ["O", "8g", 0.1737, 0.1917, 0.25], ["O", "16h", 0.1778, 0.1153, 0.5018], ["O", "16h", 0.2475, 0.1858, 0.6609]], "relaxed_in": "r²SCAN", "starting_structure": "a calculated one from the Materials Project"}, "ground_state": {"method": "r²SCAN", "program": "dft", "energy_above_hull_meV_per_atom": 36, "magnetic_order": "none"}, "notes_on_the_results": {"notes": ["By Löwdin's projections, O1's p orbital along the axis of Vzz holds 1.59 electrons, and the two across it 1.83 each on average; O4's p orbital along the axis of Vzz holds 1.58 electrons, and the two across it 1.82 each on average; O6's p orbital along the axis of Vzz holds 1.59 electrons, and the two across it 1.82 each on average. These counts move charge from anions to cations, so they compare only between sites with like neighbours, and to about 0.03 electron. In our tests such counts followed large changes of a gradient, but not always those of about 10%.", "Where the asymmetry is near 1, Vzz's sign and axis say little.", "The remaining notes are on the crystal's structure and ground state.", "The crystal lies 36 meV per atom above another structure of this formula, a measured one (COD 9005017) in space group P3_221."]}, "run_times": {"this_property": ["r²SCAN single point with electric field gradients (54 atoms, 48 k-points): 25 s on 16 vCPUs (AMD EPYC).", "r²SCAN single point (54 atoms, 48 k-points): 38 s on 16 vCPUs (AMD EPYC).", "Together these used 17 vCPU-minutes."]}}